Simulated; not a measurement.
{"formula": "La2GaAlO6", "space_group": "C2/m", "property": "large polarons", "method": {"name": "r²SCAN, by Fröhlich's model and Feynman's solution of it, from the band masses, the Born charges and the vibrations at Γ", "program": "dft", "known_error": "In our tests on six simple semiconductors and halides, the electrons' coupling lay within 20% of the value that follows from measurements in five (listed by Devreese, arXiv:cond-mat/0004497) and was half of it in CuCl (whose measured phonon we took from memory), and holes, edges of d or f bands and compounds of Pb, Bi or Po weren't tested."}, "notes": ["Masses are in electron masses, at the polar phonons' energy from each band edge, and α is the Fröhlich coupling. The model leaves out short-range forces, which can trap a carrier whatever its α.", "Here k is in the reciprocal vectors of the cell that is given.", "The remaining notes are on the crystal's structure and ground state.", "The gap in r²SCAN is typically 20 to 30% too narrow, by our tests."], "structure": {"cell": {"a": 9.402, "b": 5.424, "c": 5.46, "beta": 125.44}, "sites": [["La", "4i", 0.2499, 0, 0.747], ["Ga", "2a", 0, 0, 0], ["Al", "2d", 0, 0.5, 0.5], ["O", "4i", 0.2546, 0, 0.1967], ["O", "8j", 0.0304, 0.2542, 0.2853]], "relaxed_in": "r²SCAN", "starting_structure": "a calculated one from the Alexandria database"}, "values": {"electron_frohlich_coupling": 2.27, "electron_polaron_binding_meV": 161, "electron_polaron_mass_m_e": 1.1, "hole_frohlich_coupling": null, "hole_polaron_binding_meV": null, "hole_polaron_mass_m_e": null, "mean_longitudinal_polar_phonon_meV": 69}, "ground_state": {"method": "r²SCAN", "program": "dft", "energy_above_hull_meV_per_atom": 4, "magnetic_order": "none"}, "notes_on_the_results": {"notes": ["ε∞ is 4.48 and ε₀ is 26.9, and 1/ε∞ − 1/ε₀, as a mean over directions, is 0.186. The longitudinal polar modes that screen most lie between 49 and 87 meV.", "Electrons, at Γ: the conductivity mass is 0.73, and α uses ⟨√m⟩² = 0.73. Summed over the polar modes, α is 2.27, and with a mean phonon of 69 meV the length √(ħ/2mω) is 8.7 Å. The polaron is bound by 161 meV, and its mass is 1.1.", "Holes, at the zone-boundary point k = (0.5, 0.5, −0.5): the conductivity mass is 1.6, and α uses ⟨√m⟩² = 1.7. Summed over the polar modes, α is 3.47, and with a mean phonon of 68 meV the length √(ħ/2mω) is 5.7 Å. The polaron is bound by 250 meV, and its mass is 3.7. So heavy a carrier, with so short a length, may really be a small polaron, which this model doesn't describe. None of these numbers for the holes counts as a value, since in r²SCAN another valley at a point near k = (0.47, 0, −0.51), or a flat stretch of the band, lies within 0.05 eV of their edge, and the model leaves that out.", "The remaining notes are on the crystal's structure and ground state.", "The crystal's relaxation began in space group P2_1/c with 20 atoms in the primitive cell, and ended within 0.03 Å of the higher symmetry of space group C2/m."]}, "run_times": {"this_property": ["r²SCAN DFPT Γ-point phonons, permittivity and Born charges with their ground state (10 atoms, 72 k-points, further k-points of its own for the field's response): 16 s on 16 vCPUs (AMD EPYC).", "r²SCAN single point with band energies, 5 runs (10 atoms, 72 k-points): from 6 s (bands at 63 k-points) to 13 s (bands at 189 k-points) on 4 vCPUs (AMD EPYC), summing to 50 s.", "Together these used 7.6 vCPU-minutes."]}}